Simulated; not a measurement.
{"formula": "Mn2AlSi", "space_group": "I4/mmm", "property": "plasma frequency and Fermi velocity", "method": {"name": "r²SCAN", "program": "The DFT code and BoltzTraP2 26.3.1", "known_error": "In our tests on 28 metals, its plasma frequencies missed the measured ones by 13% in the median and were mostly too high, most of all in the magnets Fe and FeSn, at 1.7 and 2.6 times the measured."}, "notes": ["BoltzTraP2 interpolated the bands from 192 irreducible k-points. The sums over the Fermi surface are at 300 K, without spin–orbit coupling. The plasma frequency is Drude's, unscreened. All electrons are taken to have one mean free path λ, which isn't calculated. Correlations that make electrons heavier are left out.", "These are the figures of the magnetic order that is given, and can change much with that order.", "The remaining notes are on the crystal's structure and ground state.", "r²SCAN can give a metal moments that are too large, or that the real one lacks, and can choose the wrong order."], "structure": {"cell": {"a": 3.781, "c": 7.2}, "sites": [["Mn", "4d", 0, 0.5, 0.25], ["Al", "2a", 0, 0, 0], ["Si", "2b", 0, 0, 0.5]], "relaxed_in": "r²SCAN", "starting_structure": "a calculated one from the Alexandria database"}, "values": {"plasma_frequency_eV": 3.94, "rms_fermi_velocity_1e5_m_per_s": 3.39, "resistivity_times_mean_free_path_1e-16_ohm_m2": 12.5, "lowest_plasma_frequency_eV": 3.59, "highest_plasma_frequency_eV": 4.57, "resistivity_times_mean_free_path_along_best_axis_1e-16_ohm_m2": 8.93, "resistivity_times_mean_free_path_along_worst_axis_1e-16_ohm_m2": 15.6}, "ground_state": {"method": "r²SCAN", "program": "dft", "energy_above_hull_meV_per_atom": 33, "magnetic_order": "antiferromagnetic"}, "notes_on_the_results": {"notes": ["The plasma frequency is 3.59 eV in the ab plane and 4.57 along c, with a root mean square of 3.94.", "The resistivity times λ is 15.6 × 10⁻¹⁶ Ω m² in the ab plane and 8.93 along c, with a harmonic mean of 12.5."]}, "run_times": {"this_property": ["r²SCAN single point with band energies, 3 runs (8 atoms, 810 k-points, spin-polarised): from 6 s (bands at 84 k-points) to 10 s (bands at 320 k-points) on 16 vCPUs (AMD EPYC), summing to 25 s.", "BoltzTraP2, band interpolation and Boltzmann transport, 2 runs (8 atoms, 12 bands): 4 s (192 irreducible k-points) and 5 s (84 irreducible k-points) on 4 vCPUs (AMD EPYC).", "Together these used 7.3 vCPU-minutes."]}}